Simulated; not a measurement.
{"formula": "Nb2VRu5B2", "space_group": "P4/mbm", "property": "Bader charges", "method": {"name": "r²SCAN, with Bader's analysis of the density", "program": "our DFT code", "known_error": "In our tests on over 100 crystals, our DFT code's and VASP's mean charges of an element differed by 0.01 e in the median, and by about 0.3 e at most, in perchlorates, where our DFT code's match a calculation with all the electrons."}, "notes": ["Sites are numbered by element in the order of the structure's list, and are given only where an element's atoms differ by 0.05 e or more.", "A Bader charge is not an oxidation state: in a salt it's usually smaller, and in an alloy it also counts how the atoms share the space.", "Our own script averages the atoms' charges, and gives any maximum of the density on a bond between two like atoms of a non-metal or metalloid to those atoms.", "Electrons between the atoms, as in an electride, count as an atom's unless the density has a maximum there."], "structure": {"cell": {"a": 9.284, "c": 2.953}, "sites": [["Nb", "4g", 0.1767, 0.6767, 0], ["V", "2a", 0, 0, 0], ["Ru", "2c", 0, 0.5, 0.5], ["Ru", "8j", 0.0698, 0.2133, 0.5], ["B", "4g", 0.3766, 0.8766, 0]], "relaxed_in": "r²SCAN", "starting_structure": "a calculated one from the Alexandria database"}, "values": {"mean_charges_e": {"Nb": 1.36, "V": 1.14, "Ru": -0.65, "B": -0.29}, "charges_of_unlike_sites_e": {"Ru1": -0.45, "Ru2": -0.71}, "mean_basin_volumes_Å3": {"Nb": 12.7, "V": 9.2, "Ru": 15.7, "B": 7.2}}, "ground_state": {"method": "r²SCAN", "program": "our DFT code", "energy_above_hull_meV_per_atom": 0, "magnetic_order": "none"}, "run_times": {"this_property": ["Our DFT code, r²SCAN single point with Bader charges (20 atoms, 352 k-points): 23 s on 16 vCPUs (AMD EPYC)."]}}